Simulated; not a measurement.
{"formula": "PrNi9Si2", "space_group": "I4_1/amd", "property": "Bader charges", "method": {"name": "r²SCAN, with Bader's analysis of the density", "program": "our DFT code", "known_error": "In our tests on ten compounds of lanthanides with 4f in the core, our DFT code's charge on the lanthanide was 0.03 to 0.08 e higher than VASP's, and no other element's differed by more."}, "notes": ["Sites are numbered by element in the order of the structure's list, and are given only where an element's atoms differ by 0.05 e or more.", "A Bader charge is not an oxidation state: in a salt it's usually smaller, and in an alloy it also counts how the atoms share the space.", "Our own script averages the atoms' charges, and gives any maximum of the density on a bond between two like atoms of a non-metal or metalloid to those atoms.", "Electrons between the atoms, as in an electride, count as an atom's unless the density has a maximum there.", "The remaining notes are on the crystal's structure and ground state.", "Pr is calculated as trivalent, with its 4f electrons held in the core, so their moment and levels are left out. Its PAW file is pslibrary's, regenerated with an added f projector that was set by agreement with VASP."], "structure": {"origin_choice": 2, "cell": {"a": 9.744, "c": 6.175}, "sites": [["Pr", "4a", 0, 0.75, 0.125], ["Ni", "4b", 0, 0.25, 0.375], ["Ni", "32i", 0.1251, 0.0462, 0.1894], ["Si", "8d", 0, 0, 0.5]], "relaxed_in": "r²SCAN", "starting_structure": "a calculated one from the Materials Project"}, "values": {"mean_charges_e": {"Pr": 1.62, "Ni": -0.27, "Si": 0.41}, "charges_of_unlike_sites_e": {"Ni1": -0.12, "Ni2": -0.29}, "mean_basin_volumes_Å3": {"Pr": 17.8, "Ni": 11.9, "Si": 11.0}}, "ground_state": {"method": "r²SCAN", "program": "our DFT code", "energy_above_hull_meV_per_atom": 0, "magnetic_order_without_4f_moments": "none"}, "run_times": {"this_property": ["Our DFT code, r²SCAN single point with Bader charges (24 atoms, 320 k-points): 44 s on 16 vCPUs (AMD EPYC)."]}}